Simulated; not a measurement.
{"formula": "MgZn4O5", "space_group": "P3m1", "property": "infrared spectrum", "method": {"name": "r²SCAN, from the harmonic vibrations at Γ and the Born charges", "program": "dft", "known_error": "In our tests of r²SCAN on 200 measured infrared and Raman lines of 41 crystals, half of the frequencies were within 1.6% and nine in ten within 7%, soft ones worst, but no intensity was compared with a measurement."}, "notes": ["By symmetry, the optical modes are 19A1 + 19E, seen in both Raman and infrared spectra.", "Only a few kinds of bond are examined in naming a mode's motion, so it may also stretch others.", "The lines are at their harmonic, transverse frequencies. Stability away from Γ wasn't calculated. Intensities are areas, averaged over directions and for a mole of the formula as it's written. A relative one has the largest as 100. Brackets give the direction of the field that is absorbed. Only the main shares of the kinetic energy are given.", "The remaining notes are on the crystal's structure and ground state.", "The gap of an oxide of Zn, Cd, In or tetravalent Sn in r²SCAN is often half the real one."], "caution": "Some of these results are doubtful; see the notes after them.", "structure": {"cell": {"a": 3.245, "c": 25.895}, "sites": [["Mg", "1a", 0, 0, 0], ["Mg", "1a", 0, 0, 0.1993], ["Zn", "1a", 0, 0, 0.3981], ["Zn", "1a", 0, 0, 0.5985], ["Zn", "1a", 0, 0, 0.799], ["Zn", "1b", "1/3", "2/3", 0.0984], ["Zn", "1b", "1/3", "2/3", 0.2978], ["Zn", "1b", "1/3", "2/3", 0.4983], ["Zn", "1b", "1/3", "2/3", 0.6988], ["Zn", "1b", "1/3", "2/3", 0.8992], ["O", "1a", 0, 0, 0.1229], ["O", "1a", 0, 0, 0.3215], ["O", "1a", 0, 0, 0.522], ["O", "1a", 0, 0, 0.7224], ["O", "1a", 0, 0, 0.9235], ["O", "1b", "1/3", "2/3", 0.0221], ["O", "1b", "1/3", "2/3", 0.2214], ["O", "1b", "1/3", "2/3", 0.4218], ["O", "1b", "1/3", "2/3", 0.6222], ["O", "1b", "1/3", "2/3", 0.8227]], "relaxed_in": "r²SCAN", "starting_structure": "a calculated one from the Materials Project"}, "values": {"infrared_active_lines": 38, "strongest_line_cm-1": 397, "its_intensity_km_per_mol": 1605, "total_intensity_km_per_mol": 5064, "highest_polar_longitudinal_frequency_cm-1": 648, "lines": [{"frequency_cm-1": 35, "symmetry": "E (⊥ c)", "relative_intensity": 0, "raman_active": true, "kinetic_energy": "Zn 77%, O 20%"}, {"frequency_cm-1": 36, "symmetry": "E (⊥ c)", "relative_intensity": 0, "raman_active": true, "kinetic_energy": "Zn 69%, O 22%"}, {"frequency_cm-1": 63, "symmetry": "E (⊥ c)", "relative_intensity": 0, "raman_active": true, "kinetic_energy": "Zn 80%, O 18%"}, {"frequency_cm-1": 65, "symmetry": "E (⊥ c)", "relative_intensity": 0, "raman_active": true, "kinetic_energy": "Zn 76%, O 19%"}, {"frequency_cm-1": 81, "symmetry": "E (⊥ c)", "relative_intensity": 0, "raman_active": true, "kinetic_energy": "Zn 84%, O 16%"}, {"frequency_cm-1": 83, "symmetry": "A1 (∥ c)", "relative_intensity": 0, "raman_active": true, "kinetic_energy": "Zn 77%, O 20%"}, {"frequency_cm-1": 86, "symmetry": "E (⊥ c)", "relative_intensity": 0, "raman_active": true, "kinetic_energy": "Zn 81%, O 16%"}, {"frequency_cm-1": 87, "symmetry": "A1 (∥ c)", "relative_intensity": 0, "raman_active": true, "kinetic_energy": "Zn 68%, O 22%"}, {"frequency_cm-1": 92, "symmetry": "E (⊥ c)", "relative_intensity": 0, "raman_active": true, "kinetic_energy": "Zn 85%"}, {"frequency_cm-1": 120, "symmetry": "E (⊥ c)", "relative_intensity": 0, "raman_active": true, "kinetic_energy": "Mg 50%, O 33%, Zn 16%"}, {"frequency_cm-1": 128, "symmetry": "E (⊥ c)", "relative_intensity": 0, "raman_active": true, "kinetic_energy": "Mg 43%, O 30%, Zn 27%"}, {"frequency_cm-1": 154, "symmetry": "A1 (∥ c)", "relative_intensity": 0, "raman_active": true, "kinetic_energy": "Zn 83%, O 15%"}, {"frequency_cm-1": 165, "symmetry": "A1 (∥ c)", "relative_intensity": 0, "raman_active": true, "kinetic_energy": "Zn 77%, O 16%"}, {"frequency_cm-1": 210, "symmetry": "A1 (∥ c)", "relative_intensity": 0, "raman_active": true, "kinetic_energy": "Zn 90%"}, {"frequency_cm-1": 230, "symmetry": "A1 (∥ c)", "relative_intensity": 0, "raman_active": true, "kinetic_energy": "Zn 87%"}, {"frequency_cm-1": 250, "symmetry": "A1 (∥ c)", "relative_intensity": 0, "raman_active": true, "kinetic_energy": "Zn 97%"}, {"frequency_cm-1": 301, "symmetry": "A1 (∥ c)", "relative_intensity": 0, "raman_active": true, "kinetic_energy": "Mg 50%, Zn 26%, O 24%"}, {"frequency_cm-1": 324, "symmetry": "A1 (∥ c)", "relative_intensity": 11, "raman_active": true, "kinetic_energy": "Zn 41%, Mg 34%, O 26%"}, {"frequency_cm-1": 397, "symmetry": "E (⊥ c)", "relative_intensity": 100, "raman_active": true, "kinetic_energy": "O 81%, Zn 19%", "motion": "stretches Zn–O"}, {"frequency_cm-1": 400, "symmetry": "E (⊥ c)", "relative_intensity": 37, "raman_active": true, "kinetic_energy": "O 81%, Zn 19%", "motion": "stretches Zn–O"}, {"frequency_cm-1": 401, "symmetry": "A1 (∥ c)", "relative_intensity": 91, "raman_active": true, "kinetic_energy": "O 68%, Mg 19%", "motion": "stretches Zn–O"}, {"frequency_cm-1": 404, "symmetry": "E (⊥ c)", "relative_intensity": 20, "raman_active": true, "kinetic_energy": "O 84%, Zn 16%", "motion": "stretches Zn–O"}, {"frequency_cm-1": 405, "symmetry": "E (⊥ c)", "relative_intensity": 9, "raman_active": true, "kinetic_energy": "O 82%, Zn 18%", "motion": "stretches Zn–O"}, {"frequency_cm-1": 412, "symmetry": "E (⊥ c)", "relative_intensity": 3, "raman_active": true, "kinetic_energy": "O 83%, Zn 17%", "motion": "stretches Zn–O"}, {"frequency_cm-1": 419, "symmetry": "E (⊥ c)", "relative_intensity": 0, "raman_active": true, "kinetic_energy": "O 84%, Zn 16%", "motion": "stretches Zn–O"}, {"frequency_cm-1": 424, "symmetry": "E (⊥ c)", "relative_intensity": 0, "raman_active": true, "kinetic_energy": "O 85%", "motion": "stretches Zn–O"}, {"frequency_cm-1": 428, "symmetry": "E (⊥ c)", "relative_intensity": 0, "raman_active": true, "kinetic_energy": "O 86%", "motion": "stretches Zn–O"}, {"frequency_cm-1": 540, "symmetry": "A1 (∥ c)", "relative_intensity": 0, "raman_active": true, "kinetic_energy": "O 98%", "motion": "stretches Zn–O"}, {"frequency_cm-1": 542, "symmetry": "E (⊥ c)", "relative_intensity": 14, "raman_active": true, "kinetic_energy": "O 62%, Mg 38%", "motion": "stretches Mg–O"}, {"frequency_cm-1": 542, "symmetry": "A1 (∥ c)", "relative_intensity": 0, "raman_active": true, "kinetic_energy": "O 95%", "motion": "stretches Zn–O"}, {"frequency_cm-1": 543, "symmetry": "E (⊥ c)", "relative_intensity": 21, "raman_active": true, "kinetic_energy": "O 62%, Mg 38%", "motion": "stretches Mg–O"}, {"frequency_cm-1": 544, "symmetry": "A1 (∥ c)", "relative_intensity": 0, "raman_active": true, "kinetic_energy": "O 94%", "motion": "stretches Zn–O"}, {"frequency_cm-1": 549, "symmetry": "A1 (∥ c)", "relative_intensity": 0, "raman_active": true, "kinetic_energy": "O 87%", "motion": "stretches Zn–O"}, {"frequency_cm-1": 550, "symmetry": "A1 (∥ c)", "relative_intensity": 0, "raman_active": true, "kinetic_energy": "O 89%", "motion": "stretches Zn–O"}, {"frequency_cm-1": 555, "symmetry": "A1 (∥ c)", "relative_intensity": 0, "raman_active": true, "kinetic_energy": "O 85%", "motion": "stretches Zn–O"}, {"frequency_cm-1": 558, "symmetry": "A1 (∥ c)", "relative_intensity": 0, "raman_active": true, "kinetic_energy": "O 87%", "motion": "stretches Zn–O"}, {"frequency_cm-1": 614, "symmetry": "A1 (∥ c)", "relative_intensity": 8, "raman_active": true, "kinetic_energy": "O 68%, Mg 26%"}, {"frequency_cm-1": 646, "symmetry": "A1 (∥ c)", "relative_intensity": 0, "raman_active": true, "kinetic_energy": "O 65%, Mg 34%", "motion": "stretches Mg–O and Zn–O"}]}, "ground_state": {"method": "r²SCAN", "program": "dft", "energy_above_hull_meV_per_atom": 22, "magnetic_order": "none"}, "notes_on_the_results": {"notes": ["The second strongest line, at 401 cm⁻¹, is 91% as strong as the strongest, so a small error could make them change places.", "The Born charges, as means over directions and each element's atoms, are 1.97 for Mg, 2.06 for Zn and −2.04 for O."]}, "run_times": {"this_property": ["r²SCAN DFPT Γ-point phonons, permittivity and Born charges with their ground state (20 atoms, 144 k-points, further k-points of its own for the field's response): 92 s on 16 vCPUs (AMD EPYC)."]}}